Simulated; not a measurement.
{"formula": "Rb2MoCl2F4", "space_group": "C2/m", "property": "refractive index and optical absorption", "method": {"name": "r²SCAN+U by independent particles, moved to HSE06's gap, without excitons, local fields, phonons or spin–orbit coupling", "program": "dft", "known_error": "We have no test on magnets, and in our tests on 54 other crystals with direct gaps over 1.2 eV, it missed the refractive index measured below the gap by 3% on average."}, "notes": ["In a magnet one shift for all transitions is crude, and those within an ion's own shell, which colour many such crystals, are missing.", "The onsets share the error of HSE06's gap. In our one test on a magnet of a 4d or 5d metal HSE06's gap was about 2 eV wider than the measured one, and in 44 magnetic insulators of 3d metals it missed by 0.7 eV on average.", "The remaining notes are on the crystal's structure and ground state.", "The gap in r²SCAN+U may be too narrow, but a U on Mo or W can also open a gap in a crystal that is really a metal.", "r²SCAN+U can choose the wrong magnetic order, or give one to a crystal that really has none."], "caution": "Some of these results are doubtful; see the notes after them.", "values": {"refractive_index_at_long_wavelengths": 1.64, "electronic_permittivity": 2.68, "refractive_index_at_589_nm": 1.66, "refractive_index_at_589_nm_by_polarisation": {"at 25° from c": 1.62, "along b": 1.63, "at 21° from a": 1.74}, "birefringence_at_long_wavelengths": 0.105, "birefringence_at_589_nm": 0.116, "abbe_number": null, "onset_of_direct_absorption_at_1_per_μm_eV": 2.77, "onset_above_band_gap_eV": 0.16, "onset_of_direct_absorption_at_10_per_μm_eV": 5.71, "direct_absorption_at_589_nm_per_μm": 0, "efficiency_of_an_ideal_solar_cell_0.5_μm_thick_by_direct_absorption_percent": 1.0}, "structure": {"cell": {"a": 12.188, "b": 6.234, "c": 5.16, "beta": 93.24}, "sites": [["Rb", "4i", 0.3597, 0, 0.3432], ["Mo", "2a", 0, 0, 0], ["Cl", "4i", 0.1828, 0, 0.8226], ["F", "8j", 0.0487, 0.2255, 0.2389]], "relaxed_in": "r²SCAN+U (U = 2.7 eV on Mo)", "starting_structure": "a calculated one, made by putting other elements into a structure from the Materials Project or the Crystallography Open Database and relaxing it with the learned potential PET-OMat"}, "ground_state": {"method": "r²SCAN+U", "program": "dft", "energy_above_hull_meV_per_atom": 0, "magnetic_order": "antiferromagnetic", "kind_of_order_is_decided_in_this_method": false}, "notes_on_the_results": {"notes": ["Every transition is moved up by 0.32 eV, which makes the least direct gap 2.61 eV, as in HSE06. That is also its band gap.", "The transition across r²SCAN+U's least direct gap is forbidden or nearly so: its Kane energy 2|p|²/m is under 0.01 eV. No transition at that point up to 3.0 eV higher has a mean Kane energy of 1 eV.", "Some polarisation reaches 1 per μm at 2.73 eV, but from 2.83 to 4.04 eV none does, and only at 4.36 eV do they all. The first polarisation lies at 15° from c and the last along b, 90° apart. In between, the strongest absorption falls back to 0.00 per μm, at 2.99 eV.", "Up to 10 eV, the mean ε₂, smoothed by 0.1 eV, has 5 peaks, of which the lowest in energy and the most prominent are 0.15 at 4.4 eV, 1.8 at 6.1 eV, 4.5 at 6.7 eV and 4.1 at 7.2 eV.", "The mean index rises by 0.0215 from 656 to 486 nm, for an Abbe number of 30.8, which doesn't count, since the crystal absorbs at or near those wavelengths.", "Sunlight (AM1.5G) offers 5.0 mA/cm² above the band gap of 2.61 eV, of which a film 500 nm thick on a mirror, with no reflection at its front, absorbs 0.5. With only the radiative loss of a perfect absorber with that gap, a film's efficiency would be 1.0%.", "A weaker band lies below the main absorption, and the onset at 1 per μm may be either's.", "The remaining notes are on the crystal's structure and ground state.", "The magnetic order is undecided, since the lowest states are too close to rank with confidence.", "The gap depends on the order: in r²SCAN+U and on the same k-points, another state, with a net moment of 2.0 μB per formula unit, has a gap that is 0.12 eV narrower."]}, "run_times": {"this_property": ["HSE06 single point with band energies, 2 runs (18 atoms, 24 k-points, bands at 4 k-points, spin-polarised): 43 to 57 s each on 16 vCPUs (Intel Xeon).", "PBEsol+U single point, 2 runs (18 atoms, 8 k-points, spin-polarised): 8 to 10 s each on 4 vCPUs (Intel Xeon).", "PBEsol+U search for the lowest filling of the orbitals (18 atoms, 8 k-points, spin-polarised, light settings): 65 s on 4 vCPUs (Intel Xeon).", "r²SCAN+U single point with independent-particle optics (18 atoms, 96 k-points, 158 bands, k·p interpolation between the k-points, spin-polarised): 59 s on 16 vCPUs (Intel Xeon).", "r²SCAN+U single point with independent-particle optics (18 atoms, 96 k-points, 1 k-point for the optics, 40 empty bands, spin-polarised): 16 s on 16 vCPUs (AMD EPYC).", "Together these used 52 vCPU-minutes."]}}